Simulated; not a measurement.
{"formula": "YNi4Au8", "space_group": "I4/mmm", "property": "Mössbauer parameters", "of": {"nucleus": "197Au"}, "method": {"name": "r²SCAN", "program": "dft", "known_error": "Those of linear gold(I) were 11 to 38% too small, and those of square-planar gold(III) up to 1.9 mm/s off, most of all where the measured one is near zero. These runs use the DFT code's usual PAW data, as the ground state did."}, "notes": ["The hyperfine field rests on the calculated magnetic order, leaves out its orbital and dipolar parts, which can be as large, and isn't given as a value. It has hardly been tested at this nucleus, and may be several times off.", "Spin–orbit coupling is left out, which can move the gradients at and beside Au. In our tests it moved some heavy elements' by next to nothing, and Bi's in Bi₂Se₃ by over half.", "The gradients are those of the magnetic state, whose order, uneven filling of the orbitals or slight distortion can give a site a gradient or an asymmetry that the structure's symmetry forbids."], "caution": "The crystal's structure or ground state is in some doubt; see the notes after the results.", "structure": {"cell": {"a": 8.967, "c": 5.243}, "sites": [["Y", "2a", 0, 0, 0], ["Ni", "8f", 0.25, 0.25, 0.25], ["Au", "8i", 0.3312, 0, 0], ["Au", "8j", 0.28, 0.5, 0]], "relaxed_in": "r²SCAN", "starting_structure": "a calculated one from the Alexandria database"}, "values": {"sites": {"Au1": {"isomer_shift_mm_per_s": null, "quadrupole_splitting_mm_per_s": 2.0, "Vzz_1e21_V_per_m2": 18.3, "asymmetry": 0.44, "Vzz_axis": "at right angles to c (towards a neighbouring Y)", "contact_hyperfine_field_T": null}, "Au2": {"isomer_shift_mm_per_s": null, "quadrupole_splitting_mm_per_s": -1.95, "Vzz_1e21_V_per_m2": -18.0, "asymmetry": 0.39, "Vzz_axis": "at right angles to c", "contact_hyperfine_field_T": null}}}, "ground_state": {"method": "r²SCAN", "program": "dft", "energy_above_hull_meV_per_atom": 41, "magnetic_order": "antiferromagnetic", "kind_of_order_is_decided_in_this_method": false}, "notes_on_the_results": {"notes": ["The parameters are for atoms at rest. Velocities are for the γ ray of 77.3 keV. The splitting has the sign of eQVzz, for the ground level's tabulated quadrupole moment Q of +547 mb (Stone, IAEA, INDC(NDS)-0833, 2021). A site's number counts its element's sites in the structure's order.", "At Au1 the isomer shift comes out as +1.90 mm/s.", "At Au1 the calculation gives a contact hyperfine field of zero.", "At Au2 the isomer shift comes out as +2.17 mm/s.", "At Au2 the calculation gives a contact hyperfine field of size 0.0 to 4.5 T.", "By Löwdin's projections in the DFT code, Au1's d orbitals hold 9.72 electrons, and dxy + dx²−y² − (dxz + dyz)/2 − dz² is 0.00, with z along the axis of Vzz; Au2's d orbitals hold 9.70 electrons, and dxy + dx²−y² − (dxz + dyz)/2 − dz² is +0.03, with z along the axis of Vzz. These counts move charge from anions to cations, so they compare only between sites with like neighbours, and to about 0.03 electron. A positive imbalance makes Vzz more positive, but uneven p orbitals, which aren't counted, often outweigh it.", "The isomer shift is against a source in Pt, from the density at the nucleus by a straight line that is fitted to the measured shifts of 12 sites. It misses those by nearly a fifth of their range, so the shift isn't given as a value.", "The remaining notes are on the crystal's structure and ground state.", "The magnetic order is undecided, since the lowest states are too close to rank with confidence. Only some starts reach its moments, and DFT often gives such a metal moments that the real one lacks, so this one's may not be real."]}, "run_times": {"this_property": ["r²SCAN single point with electric field gradients (26 atoms, 240 k-points, spin-polarised): 6.8 min on 16 vCPUs (Intel Xeon).", "r²SCAN single point with electric field gradients on a coarser k-mesh as a check, 3 runs (26 atoms, 128 k-points, spin-polarised): 2.5 to 3.9 min each on 16 vCPUs (Intel Xeon), summing to 9.8 min.", "r²SCAN search for the lowest filling of the orbitals with electric field gradients on a coarser k-mesh as a check (26 atoms, 128 k-points, spin-polarised): 24 min on 16 vCPUs (Intel Xeon).", "r²SCAN single point (26 atoms, 324 k-points, spin-polarised): 14 min on 16 vCPUs (Intel Xeon).", "Together these used 15 vCPU-hours."]}}